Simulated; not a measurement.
{"formula": "SmYS2Br2", "space_group": "Pmm2", "property": "relaxed structure and formation energy", "method": {"name": "r²SCAN+rVV10", "program": "our DFT code", "known_error": "On layered crystals in our tests, it missed measured formation enthalpies by 0.08 eV per atom and volumes by 1.9% on average. Its competing phases and elements may have used any of our builds. Put on one zero, their energies agreed within 0.13 meV per atom in nine of ten, but about one magnetic run in fifty ended in another state."}, "notes": ["A learned potential took the relaxation's first steps, and DFT finished it. No distortion of lower symmetry was looked for, except any that an order of spins or orbitals brings, so the crystal may be unstable against one.", "The hull is built from a list of measured and predicted phases of these elements, in the same method. Most of those were relaxed by a learned potential and then loosely by DFT, which in a few left the potential's cell as it was.", "A label such as S1 counts that element's sites, in the structure's order.", "Our list of phases has no other structure of this formula, so none was compared.", "Sm is calculated as trivalent, with its 4f electrons held in the core, so their moment and levels are left out. Its PAW file is pslibrary's, regenerated with an added f projector that was set by agreement with VASP.", "Holding 4f in the core leaves false steps in formation energy from one lanthanide to the next. The energy above the hull mostly cancels these steps. A frozen 4f shell overstates the lanthanides' contraction. In our r²SCAN tests against measured cells, insulators' volumes were typically 2% too large with Pr or Nd and 1 to 2% too small with Dy to Tm, against 0.5% too large with Y, La or Lu. Sm's empty 4f level may really lie below the conduction band, and narrow the gap.", "The gap in r²SCAN+rVV10 is usually too narrow, unless a real 4f level lies inside it."], "caution": "Some of these results are doubtful; see the notes after them.", "structure": {"cell": {"a": 4.127, "b": 5.404, "c": 8.002}, "sites": [["Sm", "1a", 0, 0, 0], ["Y", "1d", 0.5, 0.5, 0.291], ["S", "1b", 0, 0.5, 0.065], ["S", "1c", 0.5, 0, 0.2365], ["Br", "1b", 0, 0.5, 0.5308], ["Br", "1c", 0.5, 0, 0.7521]], "relaxed_in": "r²SCAN+rVV10", "before_relaxation": {"source": "a calculated one from the Open Quantum Materials Database", "space_group": "Pmm2", "cell": {"a": 4.145, "b": 5.404, "c": 9.239}, "sites": [["Sm", "1a", 0, 0, 0], ["Y", "1d", 0.5, 0.5, 0.26], ["S", "1b", 0, 0.5, 0.0644], ["S", "1c", 0.5, 0, 0.2049], ["Br", "1b", 0, 0.5, 0.4712], ["Br", "1c", 0.5, 0, 0.7822]]}}, "values": {"formation_energy_eV_per_atom": -2.287, "energy_above_hull_meV_per_atom": 29, "band_gap_eV": 3.13, "gap_is_direct": true, "least_direct_gap_eV": 3.13, "density_g_per_cm3": 4.31, "volume_Å3_per_atom": 29.75, "magnetic_order_without_4f_moments": "none", "dimensions_of_bonding": 2, "is_polar": true, "nearest_neighbours_Å": {"Y–S": 2.74, "Sm–S": 2.75, "Y–Br": 2.82, "Sm–Br": 2.86}, "neighbours": {"Sm": "4 S (2 at 2.75 and 2 at 2.80 Å) and 2 Br at 2.86 Å [SmS₄Br₂ octahedron, angles 83 to 98°]", "Y": "4 S at 2.74 Å and 2 Br at 2.82 Å [YS₄Br₂ octahedron, angles 84 to 98°]", "S1": "2 Y at 2.74 Å and 2 Sm at 2.75 Å", "S2": "2 Y at 2.74 Å and 2 Sm at 2.80 Å", "Br1": "2 Y at 2.82 Å (94° apart)", "Br2": "2 Sm at 2.86 Å (92° apart)"}, "lowest_mixture_of_other_formulas": [{"formula": "SmYS3", "space_group": "Pnma", "share_of_atoms": 0.417, "formation_energy_eV_per_atom": -2.442, "structure_is_from": "Alexandria"}, {"formula": "SmBr3", "space_group": "Cmcm", "share_of_atoms": 0.333, "formation_energy_eV_per_atom": -2.167, "structure_is_from": "the Materials Project"}, {"formula": "YSBr", "space_group": "Pmmn", "share_of_atoms": 0.25, "formation_energy_eV_per_atom": -2.304, "structure_is_by_analogy": true}], "energy_above_that_mixture_meV_per_atom": 29}, "notes_on_the_results": {"notes": ["The crystal's relaxation moved far from the starting structure.", "Through its 4 S and 2 Br, Sm shares edges with 2 Sm and 4 Y, and corners with 2 Sm (Sm–S–Sm 158°). Through its 4 S and 2 Br, Y shares edges with 4 Sm and 2 Y, and corners with 2 Y (Y–S–Y 162°).", "The strongest bonds, judged by their lengths, form layers, and the shortest contact between those is Br–Br at 3.83 Å.", "The formation energy is relative to rhombohedral Sm, hcp Y (ferromagnetic in r²SCAN+rVV10, unlike the real metal; the moments lower that metal by about 40 meV per Y atom), orthorhombic S₈ and solid Br₂.", "No moments survive from a start with parallel spins.", "The band gap is direct, at Γ."]}, "run_times": {"relaxation_and_ground_state": ["The learned potential PET-OMat, first guess at the structure, which DFT may not use (6 atoms): 9 s on 4 vCPUs (Intel Xeon).", "Our DFT code, r²SCAN+rVV10 single point (6 atoms, 48 k-points, spin-polarised): 17 s on 4 vCPUs (Intel Xeon).", "Our DFT code, r²SCAN+rVV10 relaxation, 2 runs (6 atoms, 48 k-points): 11 s (2 steps) and 28 s (8 steps) on 4 vCPUs (Intel Xeon).", "Our DFT code, r²SCAN+rVV10 relaxation (6 atoms, 210 k-points, 2 steps): 9 s on 16 vCPUs (Intel Xeon).", "Our DFT code, r²SCAN+rVV10 single point with band energies, 2 runs (6 atoms, 48 k-points): 8 s (bands at 4 k-points) and 13 s (bands at 84 k-points) on 4 vCPUs (Intel Xeon).", "Together these used 8.1 vCPU-minutes."]}}